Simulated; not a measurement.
{"material": "amorphous B₅₆Si₂₂H₁₄O₈ at 1.694 g/cm³", "nominal_atomic_percent": {"B": 56.0, "H": 14.0, "O": 8.0, "Si": 22.0}, "how_its_cells_were_made": "Learned potentials (NEPs) cooled 6 melts of about 112 atoms (starting temperature 2200 to 2500 K) at 4.7 to 22 K/ps, at the stated density. Of several coolings of each, the amorphous one of lowest energy was annealed by the learned potential PET-MAD. The amorphous ones were 6 from NEP89. VASP, in r²SCAN+rVV10 without spin, then relaxed each glass's atoms at 0 K. Springs hindered gas molecules from forming while it was hot, and O from bonding to C or H. The density is an input. So fast a quench leaves far more dangling bonds than a real film has, and the composition may really crystallise or unmix.", "cell": "Number 5 of 6. One cell's values scatter about the glass's.", "atoms_in_the_cell": {"B": 62, "H": 16, "O": 9, "Si": 24}, "structure": {"method": "A learned potential's quench, last relaxed in r²SCAN+rVV10 by our DFT code.", "cubic_cell_side_angstrom": 11.382, "positions_angstrom": {"B": [[2.89, 8.86, 6.88], [1.55, 3.67, 9.16], [8.47, 1.27, 7.87], [3.55, 11.35, 5.68], [9.79, 1.26, 2.36], [7.68, 2.66, 7.21], [11.03, 3.22, 6.96], [8.05, 0.46, 4.58], [5.93, 4.98, 0.94], [8.22, 4.3, 0.73], [4.98, 10.39, 5.69], [11.08, 8.9, 8.68], [2.53, 6.66, 10.11], [11.04, 3.78, 8.71], [5.39, 10.1, 7.44], [1.0, 3.72, 5.95], [8.96, 11.16, 1.83], [10.47, 10.5, 8.65], [11.13, 6.17, 6.82], [11.24, 5.79, 8.57], [2.52, 0.42, 8.74], [1.1, 5.52, 5.84], [5.01, 0.47, 6.86], [10.21, 4.77, 7.42], [1.47, 6.27, 7.4], [9.47, 9.85, 2.98], [8.45, 6.87, 10.3], [0.51, 4.77, 9.84], [3.63, 1.64, 6.38], [8.72, 10.98, 8.54], [3.48, 9.6, 5.3], [2.04, 10.35, 6.14], [2.4, 10.09, 8.11], [9.77, 0.4, 5.11], [10.91, 4.68, 5.83], [9.59, 11.04, 10.16], [8.07, 0.99, 2.84], [10.64, 10.52, 4.15], [3.9, 1.32, 8.12], [1.37, 3.08, 7.57], [1.68, 5.68, 9.0], [4.06, 9.22, 8.11], [6.67, 5.39, 8.21], [5.29, 6.23, 8.05], [2.21, 4.62, 6.99], [10.66, 11.1, 2.46], [10.81, 0.93, 3.77], [8.9, 10.24, 4.64], [4.58, 8.84, 6.43], [4.2, 10.96, 8.66], [5.25, 4.39, 8.15], [8.65, 10.79, 0.17], [6.82, 3.68, 8.29], [2.08, 0.8, 5.91], [2.69, 3.34, 10.52], [7.83, 2.49, 8.95], [7.88, 10.65, 3.22], [9.21, 1.69, 4.0], [1.34, 8.79, 8.36], [2.22, 1.6, 7.45], [7.51, 5.53, 2.66], [1.36, 0.06, 7.44]], "H": [[5.81, 10.51, 4.86], [8.44, 5.68, 10.44], [10.25, 4.64, 4.84], [9.14, 2.82, 4.39], [7.18, 1.66, 2.38], [4.7, 10.97, 9.74], [6.87, 10.05, 3.01], [7.62, 10.18, 11.23], [1.05, 9.25, 11.22], [3.3, 9.23, 4.19], [10.12, 2.11, 1.57], [0.19, 10.84, 1.73], [0.27, 4.92, 10.99], [1.72, 4.17, 3.1], [9.57, 8.72, 2.63], [8.19, 7.49, 11.31]], "O": [[5.56, 7.84, 10.33], [4.73, 5.12, 0.34], [6.22, 5.57, 2.16], [7.8, 6.09, 3.86], [11.29, 0.12, 7.75], [8.51, 4.92, 1.93], [1.97, 7.77, 7.37], [9.23, 3.73, 0.02], [6.91, 4.23, 0.3]], "Si": [[7.71, 0.67, 9.94], [1.52, 6.88, 4.36], [4.02, 3.79, 6.44], [3.09, 5.18, 0.15], [6.84, 7.51, 9.31], [7.3, 9.51, 7.95], [10.25, 7.27, 9.59], [10.21, 1.28, 6.86], [4.24, 7.54, 9.32], [6.9, 1.12, 6.2], [0.83, 1.95, 4.84], [1.84, 1.55, 10.34], [5.23, 6.96, 6.13], [7.5, 6.53, 5.41], [8.24, 4.77, 7.04], [10.6, 8.12, 6.79], [3.8, 5.56, 4.83], [4.21, 3.05, 9.2], [8.46, 8.73, 6.01], [9.57, 2.97, 9.98], [0.52, 9.25, 5.15], [10.9, 1.11, 10.61], [0.95, 8.03, 10.37], [2.44, 5.44, 2.68]]}}, "density": {"method": "It's an input.", "g_per_cm3": 1.69}, "pressure": {"method": "The static pressure at that density, in r²SCAN+rVV10 by our DFT code.", "known_error": "It was within 1.5 GPa of VASP's in 19 films. It depends on the quench, and isn't a prediction of a deposited film's stress.", "gpa": -4.4}, "thermal_conductivity": {"method": "Calculated by the harmonic theory of Allen and Feldman, in r²SCAN+rVV10 without spin, by our plane-wave PAW DFT code. That relaxed the cell's atoms again at its volume, to 0.003 eV/Å, and found its force constants by perturbation theory, at 500 eV and the k-point (¼, ¼, ¼). They were interpolated to 4×4×4 wavevectors. The long-ranged forces of the Born charges are left out in this cell, where the filled and empty levels at that k-point, which may be a defect's, lie within 0.5 eV, and the levels there are smeared by 0.05 eV. A mode's diffusivity sums its couplings to the others by the heat flux, and we gave that sum's delta function a Gaussian's standard deviation of 1.7 meV, which is four spacings of the lower half of the modes. The modes have Bose–Einstein statistics, and the structure is frozen at every temperature. Anharmonicity, the long free paths of sound waves, any electrons' heat and a film's interfaces are left out.", "known_error": "It failed its check, and can read far too low. For 17 films of silicon nitride, silicon and carbon at room temperature, it gave a median 0.7 of the measured value, and 0.4 to 1.0 for eight in ten. It told them apart no better than one constant does. Hydrogenated silicon came out at a third of the measured value, and a bulk diamond-like carbon at under a tenth. Three carbon films read 0.8 to 1.5 at room temperature, and 0.4 to 0.9 at 100 K.", "at_300_k_w_per_m_k": 0.514, "along_x_y_and_z_at_300_k_w_per_m_k": [0.554, 0.599, 0.39], "by_temperature_w_per_m_k": {"100 K": 0.262, "150 K": 0.366, "200 K": 0.435, "250 K": 0.482, "300 K": 0.514, "400 K": 0.554, "500 K": 0.577, "600 K": 0.59}}, "notes_on_the_results": {"remarks": ["The cells that count have small voids, as 3% of their volume lies over 2.5 Å from any atom."]}, "run_times": ["r²SCAN+rVV10 relaxation, perturbation theory and Allen–Feldman sums in our DFT code (111 atoms): 631 s on 16 vCPUs (AMD EPYC)."]}